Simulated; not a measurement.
{"formula": "CrP3O9", "space_group": "Cc", "property": "effective masses", "method": {"name": "r²SCAN+U without spin–orbit coupling or phonons, as the bare bands' conductivity masses, averaged over each edge's carriers at 300 K", "program": "The DFT code and BoltzTraP2 26.3.1"}, "notes": ["A carrier's mass is the harmonic mean over directions.", "The distance to the next band is the least at one k-point, among the states within 0.1 eV of the edge.", "A density-of-states mass is that of one band with both spins which would hold as many carriers.", "The moments are held in their order, which a real crystal may have lost at 300 K. Another order, even of nearly the same energy, can halve or double a heavy mass.", "These masses can depend strongly on the U, and with the same U two codes differed by a quarter in one of our tests. Real carriers in such a crystal may hop as small polarons, which are left out.", "Coordinates of k are in the reciprocal axes of the conventional cell.", "The remaining notes are on the crystal's structure and ground state.", "In our tests on oxides, the gap in r²SCAN with a U missed measured ones by 0.5 eV on average, and was about as often too wide as too narrow.", "r²SCAN+U can choose the wrong magnetic order, or give one to a crystal that really has none."], "caution": "Some of these results are doubtful; see the notes after them.", "structure": {"cell": {"a": 13.064, "b": 6.427, "c": 9.369, "beta": 126.55}, "sites": [["Cr", "4a", 0, 0.239, 0], ["P", "4a", 0.1358, 0.102, 0.8216], ["P", "4a", 0.2429, 0.4499, 0.7365], ["P", "4a", 0.362, 0.0861, 0.6758], ["O", "4a", 0.0269, 0.1155, 0.8329], ["O", "4a", 0.1181, 0.0358, 0.181], ["O", "4a", 0.1518, 0.4074, 0.0893], ["O", "4a", 0.1664, 0.3284, 0.7918], ["O", "4a", 0.265, 0.05, 0.007], ["O", "4a", 0.2779, 0.2827, 0.647], ["O", "4a", 0.3577, 0.4608, 0.4023], ["O", "4a", 0.3962, 0.029, 0.3368], ["O", "4a", 0.4682, 0.1509, 0.6683]], "relaxed_in": "r²SCAN+U (U = 1 eV on Cr)", "starting_structure": "a calculated one from the Materials Project"}, "values": {"electron_mass_mₑ": 11, "electron_masses_by_direction_mₑ": {"at 18° from the normal to the bc plane": 6.3, "along b": 18, "at 18° from c": 18}, "electron_density_of_states_mass_mₑ": 8.1, "effective_density_of_conduction_states_at_300_K_per_cm3": 5.8e+20, "conduction_bottom_at": "Γ", "distance_to_the_next_conduction_band_of_its_spin_eV": 0.0, "distance_to_the_conduction_bottom_of_the_other_spin_eV": 0.85, "hole_mass_mₑ": 5.9, "hole_masses_by_direction_mₑ": {"at 12° from the normal to the bc plane": 2.4, "along b": 18, "at 12° from c": 28}, "hole_density_of_states_mass_mₑ": 4.3, "effective_density_of_valence_states_at_300_K_per_cm3": 2.2e+20, "valence_top_at": "zone-boundary point k = (1, 0, 0)", "distance_to_the_next_valence_band_of_its_spin_eV": 0.05, "distance_to_the_valence_top_of_the_other_spin_eV": 0.97}, "ground_state": {"method": "r²SCAN+U", "program": "dft", "energy_above_hull_meV_per_atom": 9, "magnetic_order": "ferromagnetic", "kind_of_order_is_decided_in_this_method": false}, "notes_on_the_results": {"notes": ["The remaining notes are on the crystal's structure and ground state.", "The crystal lies 9 meV per atom above another structure of this formula, a measured one (COD 2106239) in space group P2_1/c.", "The magnetic order is undecided, since the lowest states are too close to rank with confidence.", "The gap depends on the order: in r²SCAN+U and on the same k-points, another state, with opposed spins and no net moment, has a gap that is 0.20 eV wider."], "on_the_method": {"known_error": "We have no test on magnets or on bands as narrow as its electrons' and holes', whose masses depend strongly on the functional and the U, and whose real carriers often hop as small polarons."}}, "run_times": {"this_property": ["r²SCAN+U single point with band energies, 5 runs (26 atoms, 144 k-points, spin-polarised): from 46 s (bands at 57 k-points) to 4.7 min (bands at 320 k-points) on 16 vCPUs, summing to 10 min.", "BoltzTraP2, band interpolation and Boltzmann transport (26 atoms, 10 bands, 398 irreducible k-points): 8 s on 4 vCPUs (AMD EPYC).", "Together these used 2.8 vCPU-hours."]}}